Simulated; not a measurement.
{"formula": "C7H6Cu2I2N2", "space_group": "P2_1/c", "property": "orbital make-up of the electronic states", "method": {"name": "r²SCAN+rVV10, with Löwdin's projections of the states", "program": "our DFT code", "known_error": "In our tests on 61 crystals, our DFT code and VASP agreed within 0.05 eV on a centre and 1 point on a share nine times in ten, but another choice of orbitals often changes a share by 10 to 60% of itself, and typically moves a centre by 0.1 eV, or by 0.3 for an early metal's d and 0.7 for a metal's p."}, "notes": ["Our DFT code projects the states on free atoms' orbitals, made orthogonal by Löwdin's method, and our own script averages over energy, so counts and shares are approximate.", "A shell's centre is the mean energy of the middle 80% of its filled states, over all its element's atoms, and its marks are the means around their 10% and 90% points. Its count includes its share of the bonds, so a formally empty shell has one too.", "Energies are from the valence-band top, and states are counted down to −12 eV. A shell may have gaps between its marks, so its centre is a mean and needn't be a level. Weight in a distant band can pull a mark far out, and the centre too.", "The shares of the highest filled and the lowest empty state are means over any states that are degenerate with them. Those within 0.3 eV can differ, since a flatter band nearby can outweigh that state.", "The rest of the states lies in shells that aren't named, such as most elements' outer s, or in no orbital, as between the atoms. Most metals' empty p shells aren't projected on, so their neighbours' counts and shares take in part of that weight.", "These states are calculated without spin–orbit coupling, which would split I 5p.", "The remaining notes are on the crystal's structure and ground state.", "r²SCAN binds monovalent Cu in halides too weakly against divalent Cu and the metal, by 0.3 to 0.5 eV for each Cu atom in our tests against measurement. So it makes the real CuCl, CuBr and CuI unstable, and halides with less Cu too stable.", "r²SCAN+rVV10 puts Cu's and Ag's filled d levels too high, so such a compound's gap is typically 0.6 to 1.1 eV too narrow, and can close."], "caution": "Some of these results are doubtful; see the notes after them.", "structure": {"cell": {"a": 15.566, "b": 4.035, "c": 16.9, "beta": 110.39}, "sites": [["Cu", "4e", 0.0795, 0.0977, 0.2345], ["Cu", "4e", 0.1761, 0.5946, 0.2113], ["C", "4e", 0.1758, 0.6303, 0.549], ["C", "4e", 0.3082, 0.6538, 0.1159], ["C", "4e", 0.3138, 0.6965, 0.5426], ["C", "4e", 0.3842, 0.4962, 0.173], ["C", "4e", 0.3937, 0.699, 0.5236], ["C", "4e", 0.4644, 0.4971, 0.1549], ["C", "4e", 0.469, 0.6467, 0.0816], ["N", "4e", 0.2204, 0.6988, 0.1176], ["N", "4e", 0.2281, 0.5633, 0.5018], ["H", "4e", 0.1056, 0.5486, 0.5315], ["H", "4e", 0.2086, 0.0657, 0.9469], ["H", "4e", 0.3803, 0.1214, 0.7293], ["H", "4e", 0.3972, 0.5847, 0.4668], ["H", "4e", 0.467, 0.1382, 0.4302], ["H", "4e", 0.4751, 0.6225, 0.8019], ["I", "4e", 0.006, 0.1003, 0.3618], ["I", "4e", 0.2515, 0.1169, 0.3167]], "relaxed_in": "r²SCAN+rVV10", "starting_structure": "a measured one from the Crystallography Open Database"}, "values": {"filled_shells": {"Cu 3d": {"electrons_per_atom": 9.8, "centre_eV": -1.5, "lower_mark_eV": -3.3, "upper_mark_eV": -0.5}, "C 2p": {"electrons_per_atom": 2.6, "centre_eV": -5.65, "lower_mark_eV": -9.8, "upper_mark_eV": -1.7}, "N 2p": {"electrons_per_atom": 3.5, "centre_eV": -6.41, "lower_mark_eV": -11.2, "upper_mark_eV": -2.6}, "H 1s": {"electrons_per_atom": 0.6, "centre_eV": -7.01, "lower_mark_eV": -10.6, "upper_mark_eV": -4.3}, "I 5p": {"electrons_per_atom": 5.4, "centre_eV": -3.27, "lower_mark_eV": -5.0, "upper_mark_eV": -0.6}}, "shares_within_0.3_eV_of_the_valence_band_top_percent": {"Cu 3d": 59, "I 5p": 33, "N 2p": 4, "C 2p": 1, "the rest": 3}, "shares_within_0.3_eV_of_the_conduction_band_bottom_percent": {"C 2p": 74, "N 2p": 11, "I 5p": 2, "H 1s": 1, "Cu 3d": 1, "the rest": 12}, "shares_of_the_highest_filled_state_percent": {"I 5p": 51, "Cu 3d": 48, "the rest": 1}, "shares_of_the_lowest_empty_state_percent": {"C 2p": 59, "N 2p": 9, "I 5p": 6, "H 1s": 1, "Cu 3d": 1, "the rest": 24}}, "ground_state": {"method": "r²SCAN+rVV10", "program": "our DFT code", "energy_above_hull_meV_per_atom": 178, "magnetic_order": "none"}, "notes_on_the_results": {"notes": ["What a shell has below the lowest energy that is counted, as in the 2s bands of N, O and F, is left out, so its count can be short. That limit may run through a band here, so the marks and centres of N 2p and H 1s may depend on it.", "The remaining notes are on the crystal's structure and ground state.", "Its volume ends 6% smaller than in the measured structure from which it began. The calculation leaves out thermal and zero-point expansion."]}, "run_times": {"this_property": ["Our DFT code, r²SCAN+rVV10 single point with density of states (76 atoms, 54 k-points, 224-point k-mesh for the density of states): 6.9 min on 16 vCPUs (Intel Xeon)."]}}